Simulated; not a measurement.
{"formula": "Sc3CuSi3", "space_group": "C2/m", "property": "electric field gradients and quadrupole couplings", "method": {"name": "r²SCAN", "program": "dft", "known_error": "In our tests on 74 crystals, 83 quadrupole couplings of various elements lay typically 10% from the measured ones, and within 25% four times in five, though small ones can be far off."}, "notes": ["The gradients are for atoms at rest. Vzz is the tensor's principal value of largest size. A coupling is the size of eQVzz/h, for the isotope's tabulated quadrupole moment Q (Stone, IAEA, INDC(NDS)-0833, 2021). A site's number counts its element's sites in the structure's order."], "caution": "Some of these results are doubtful; see the notes after them.", "values": {"sites": {"Sc1": {"Vzz_1e21_V_per_m2": 1.46, "asymmetry": 0.37, "isotope": "45Sc", "quadrupole_coupling_size_MHz": 7.77, "highest_NQR_line_MHz": 1.64}, "Sc2": {"Vzz_1e21_V_per_m2": 0.79, "asymmetry": 0.19, "isotope": "45Sc", "quadrupole_coupling_size_MHz": 4.21, "highest_NQR_line_MHz": 0.899}, "Sc3": {"Vzz_1e21_V_per_m2": 1.38, "asymmetry": 0.88, "isotope": "45Sc", "quadrupole_coupling_size_MHz": 7.32, "highest_NQR_line_MHz": 1.44}, "Cu": {"Vzz_1e21_V_per_m2": 1.51, "asymmetry": 0.4, "Vzz_axis": "along c", "isotope": "63Cu", "quadrupole_coupling_size_MHz": 8.02, "highest_NQR_line_MHz": 4.12}, "Si1": {"Vzz_1e21_V_per_m2": 3.08, "asymmetry": 0.03}, "Si2": {"Vzz_1e21_V_per_m2": -2.31, "asymmetry": 0.45}, "Si3": {"Vzz_1e21_V_per_m2": 2.38, "asymmetry": 0.66}}}, "structure": {"cell": {"a": 9.844, "b": 4, "c": 12.867, "beta": 110.26}, "sites": [["Sc", "4i", 0.0279, 0, 0.3785], ["Sc", "4i", 0.1026, 0, 0.9233], ["Sc", "4i", 0.2413, 0, 0.2229], ["Cu", "4i", 0.2582, 0, 0.6015], ["Si", "4i", 0.3699, 0, 0.4528], ["Si", "4i", 0.3834, 0, 0.9241], ["Si", "4i", 0.4673, 0, 0.7679]], "relaxed_in": "r²SCAN", "starting_structure": "a calculated one from the Alexandria database"}, "ground_state": {"method": "r²SCAN", "program": "dft", "energy_above_hull_meV_per_atom": 13, "magnetic_order": "none"}, "notes_on_the_results": {"notes": ["By Löwdin's projections, Cu's d orbitals hold 9.67 electrons, and dxy + dx²−y² − (dxz + dyz)/2 − dz² is −0.03, with z along the axis of Vzz. These counts move charge from anions to cations, so they compare only between sites with like neighbours, and to about 0.03 electron. A positive imbalance makes Vzz more positive, but uneven p orbitals, which aren't counted, often outweigh it.", "At Sc1, Sc2, Sc3, Si1, Si2 and Si3, a coarser mesh of k-points may change the gradient by up to a quarter, or by 0.04 × 10²¹ V/m² where it is small.", "Where the asymmetry is near 1, Vzz's sign and axis say little."]}, "run_times": {"this_property": ["r²SCAN single point with electric field gradients, 2 runs (14 atoms): 14 s (441 k-points) and 24 s (864 k-points) on 16 vCPUs (AMD EPYC).", "r²SCAN single point (14 atoms, 441 k-points): 22 s on 16 vCPUs (AMD EPYC).", "Together these used 16 vCPU-minutes."]}}